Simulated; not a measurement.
{"property": "capture of carriers at a defect's level", "host": "monoclinic HfO₂", "formula": "HfO2", "space_group": "P2_1/c", "defect": "Sn on a site of Hf next to an interstitial O", "symbol": "Sn_Hf–O_i", "level": "(-2/-3)", "method": "Every value is calculated by DFT, and not measured, in our plane-wave PAW DFT code. Each is under its method's name: the screened hybrid HSE06; DD-r²SCAN, which is r²SCAN with a share of 1/ε∞ = 0.22 of unscreened exact exchange; the middle-range hybrid HISS; or plain r²SCAN, whose gap is too narrow. The cell has 144 sites, on r²SCAN's lattice, with one mean-value k-point and smooth cutoffs centred on 510 eV (HSE06 and HISS) and 540 eV (DD-r²SCAN and r²SCAN). Each charge's start came from a search of many sites, shapes and spins in r²SCAN and HSE06, on an earlier build. HSE06 relaxed those starts. To find two states that a downhill path joins, one charge's structure is then given the other charge and relaxed. Each method relaxed both states at those spins, and followed each along the line through the minima, with closed shells kept unpolarised. Lower electronic states were searched for at both minima's structures, and not at the other points. The points take a looser SCF tolerance than the default, which moved a test's energy by under 0.2 meV. Where the carrier leaves its orbital on the defect, the difference of the two curves is extended as a straight line. Levels have Kumagai and Oba's correction (Phys. Rev. B 89, 195205), and count from that method's own band edges. The ions beyond the cell are added, as a second vibration that a point charge displaces, to the relaxation energies, Huang–Rhys factors, light, barriers and cross-sections. Cross-sections follow Alkauskas, Yan and Van de Walle (Phys. Rev. B 90, 075202), on each method's anharmonic curves. All take HSE06's electron–phonon coupling with the bands within 26 meV of the edge, uncorrected for the cell's charge, and a point charge's Sommerfeld factor at HSE06's harmonic mean mass. That analysis is by our own code. There is no spin–orbit coupling, dispersion term, vibrational entropy or narrowing of the gap by vibrations.", "lab_check": {"result": "This kind missed most of the marks that were set before it was compared with measurements. Only its levels passed. The figures are HSE06's, mostly for Si, Ge and GaN, and no gate oxide or silicon nitride was checked.", "levels": "Passed in HSE06 and DD-r²SCAN, and missed in the other two. 55 of 57 were found, and missed by 0.13 eV on average (10% of the gap), and by up to 0.67. DD-r²SCAN's missed by 0.13, HISS's by 0.18 and r²SCAN's by 0.28. Differences within a host missed by 0.14 eV, which is 90% of their mean size, though those over 0.2 eV had the right sign in 93% of pairs. The only three in oxides (Ga₂O₃ and ZnO) were all about 0.4 eV too shallow (34 to 71% of their depth). HSE06's gaps of GaN and AlN are 8% too narrow, and the other hybrids' 5 to 16% too wide. Oxides' gaps may be further off.", "relaxation_energies": "Missed. 20 were too large by 0.17 eV on average (53% of the measured mean), as an offset and not a factor, and the other hybrids' were larger still. In GaN about 0.07 eV of that comes from how the measured ones are defined. Changes within a host were good to 28%, and those over 0.1 eV had the right sign in 96% of pairs. Ten phonon energies were 37% too low, largely as they leave out the ions beyond the cell.", "light": "Missed. All 16 energies were too low, by 0.45 eV on average (17%; DD-r²SCAN's missed by 12% and HISS's by 11%) and by up to 1.3 in ZnO, though changes over 0.2 eV within a host all had the right sign. Ten widths in GaN were within 11% on average, but their order was unreliable.", "cross_sections": "Missed badly. 30 of 44 got a value. The 16 that release under three times their relaxation energy were off by a median factor of 10, and by up to 10⁵. The other 14 were off by a median factor of about 6,000, and by up to 10¹⁰ or more, nearly all too low, as were all 7 at attractive centres.", "barriers": "Missed. The cross-sections' own had a value for only 11, which missed by 0.02 eV on average, or as much as their size. Of the 16 classical barriers on the curves, 8 were under 0.1 eV, and the rest were 0.12 to 2.3 eV. So a high barrier or a small cross-section here doesn't show that the real capture is slow."}, "known_error": "A random sample, of 69 levels of 25 defects, was repeated in HSE06 in a cell about twice as large, at one k-point. In gaps over 2 eV the levels moved by 0.3% of the gap on average, the relaxation energies by 1.5% of their mean and the barriers by 5% of theirs. In narrower gaps those were 1.3%, 7% and 27%, the last mostly in a few cases. Cross-sections typically moved under twofold, but at worst by over 10⁵ (in Ge). By the later, fuller set of those repeats, about one in nine distances between the minima, and one in seven Huang–Rhys factors, moved by 10% or more. Searching 26 crossings in all coordinates changed their barriers by about 20% of their mean, and lowered 5 by over 0.1 eV. In a small cell, VASP's HSE06 repeated 172 sums of the two relaxation energies to 0.3% of their mean in the wider gaps, and to 0.5% in the narrower. In one more it ended in another electronic state, and was 55% higher. A barrier that rests on an extended curve is rough. Searching 61 defects again, with three times the random moves, found a lower state at 7 of their 183 stable charges (4%).", "definitions": "Q is the mass-weighted distance along the straight line from the higher charge's minimum (x = 0) to the lower's (x = 1). A charge's relaxation energy is its energy at the other's structure above its own minimum. Its phonon energy is from the cell's curvature along Q about that minimum, and its Huang–Rhys factor counts the phonons in its relaxation. A barrier on the curves is the least classical energy at which the two states meet, with the carrier at its band's edge. Tunnelling or a crossing off the line can make a real activation energy far lower, and a repulsive centre's field adds to it. Marcus's is (released − λ)²/4λ, for the mean relaxation energy λ, where the two are within twofold. A capture is inverted if it releases more than the final charge's relaxation energy. Light's energies are vertical ones, between the level and that band's edge. They're given where they lie in the gap and both charges keep the carrier on the defect, and don't show that it glows. A width is at half height, for a Gaussian. It takes one vibration along the line for all those in the cell, and so is narrower than they would give wherever soft and stiff ones both take part. A cross-section is for direct capture by many phonons alone, into one final structure, and is the coefficient over √(3kT/m), with the density-of-states mass. It leaves out capture through excited or hydrogen-like states, other vibrations, Auger capture and light, so a real one can be far larger. The carrier is taken to be in its band, though many oxides trap holes by themselves. A host's atom between the sites, with an empty site beside it, has sometimes just swung aside by about 1 Å, with its bonds whole. A small v is a vacancy.", "notes_with_values_in_HSE06_unless_they_name_another_method": ["In this host HSE06 traps a hole with no defect, about 0.11 eV from its band's edge. So a defect binds one only by as much as its level is deeper than that.", "Some of these results are doubtful; see the notes after them."], "band_gap_eV": {"HSE06": 5.72, "DD-r²SCAN": 6.58, "HISS": 6.58, "r²SCAN": 4.59}, "level_above_valence_band_eV": {"HSE06": 4.66, "DD-r²SCAN": 5.17, "HISS": 5.38, "r²SCAN": 3.88}, "distance_between_the_minima_u½Å": {"HSE06": 2.09, "DD-r²SCAN": 2.18, "HISS": 2.16, "r²SCAN": 2.08}, "longest_move_of_an_atom_Å": {"HSE06": 0.21, "DD-r²SCAN": 0.22, "HISS": 0.24, "r²SCAN": 0.19}, "part_of_each_relaxation_energy_from_ions_beyond_the_cell_eV": 0.28, "states": [{"charge": -2, "net_spin_μB": 0, "structure_in_HSE06": "One O lies between the sites, with 1 Sn at 2.07 Å, 2 Hf at 2.10 to 2.16 Å and 5 O at 2.37 to 2.57 Å. One Sn lies 0.50 Å from a 7-fold site of Hf, with 7 O at 2.05 to 2.67 Å. Those two atoms are 2.07 Å apart. Of the host's other atoms, these have drawn together: Hf–O from 3.73 to 2.72 Å.", "relaxation_energy_eV": {"HSE06": 1.21, "DD-r²SCAN": 1.29, "HISS": 1.37, "r²SCAN": 1.11}, "phonon_energy_meV": {"HSE06": 45, "DD-r²SCAN": 45, "HISS": 48, "r²SCAN": 43}, "Huang_Rhys_factor": {"HSE06": 24.0, "DD-r²SCAN": 26.0, "HISS": 26.0, "r²SCAN": 23.0}}, {"charge": -3, "net_spin_μB": 1, "structure_in_HSE06": "One O lies between the sites, with 1 Sn at 2.09 Å, 2 Hf at 2.09 to 2.16 Å and 5 O at 2.40 to 2.63 Å. One Sn lies 0.51 Å from a 7-fold site of Hf, with 7 O at 2.09 to 2.71 Å. One O lies between the sites, with 3 Hf at 2.07 to 2.71 Å, 1 Sn at 2.16 Å and 4 O at 2.37 to 2.62 Å. A 3-fold site of O is empty, 1.45 Å from the O, 1.59 Å from the Sn and 1.02 Å from the O.", "relaxation_energy_eV": {"HSE06": 1.15, "DD-r²SCAN": 1.23, "HISS": 1.31, "r²SCAN": 1.01}, "phonon_energy_meV": {"HSE06": 41, "DD-r²SCAN": 41, "HISS": 43, "r²SCAN": 39}, "Huang_Rhys_factor": {"HSE06": 25.0, "DD-r²SCAN": 27.0, "HISS": 27.0, "r²SCAN": 22.0}}], "electron_capture": {"reaction": "Sn_Hf–O_i(-2) + e⁻ → Sn_Hf–O_i(-3)", "centre": "repulsive", "energy_released_eV": {"HSE06": 1.06, "DD-r²SCAN": 1.41, "HISS": 1.19, "r²SCAN": 0.71}, "barrier_rests_on_an_extended_curve_in": "DD-r²SCAN", "barrier_on_the_curves_eV": {"HSE06": 0.0, "DD-r²SCAN": 0.01, "HISS": 0.0, "r²SCAN": 0.03}, "Marcus's_barrier_eV": {"HSE06": 0.0, "DD-r²SCAN": 0.0, "HISS": 0.0, "r²SCAN": 0.03}, "emitted_light_eV": {"DD-r²SCAN": 0.17}, "absorbed_light_that_frees_the_carrier_eV": {"HSE06": 2.28, "DD-r²SCAN": 2.7, "HISS": 2.56, "r²SCAN": 1.82}, "direct_multiphonon_cross_section_at_300_K_cm²": {"HSE06": 3e-18, "DD-r²SCAN": 2.9e-18, "HISS": 2.9e-18, "r²SCAN": 1.3e-18}, "its_range_among_the_hybrids_in_decades": 0.0, "in_HSE06": {"coupling_eV_per_u½Å": 0.042, "coupling_taken_at": "Sn_Hf–O_i(-3)", "Sommerfeld_factor_at_300_K": 0.00016, "coefficient_at_300_K_cm³_per_s": 2.8e-11, "cross_section_cm²": {"150 K": 2.4e-19, "450 K": 9e-18}, "its_activation_energy_near_300_K_eV": 0.08}}, "hole_capture": {"reaction": "Sn_Hf–O_i(-3) + h⁺ → Sn_Hf–O_i(-2)", "centre": "attractive", "energy_released_eV": {"HSE06": 4.66, "DD-r²SCAN": 5.17, "HISS": 5.38, "r²SCAN": 3.88}, "barrier_on_the_curves_eV": {"HSE06": "over 2.5", "DD-r²SCAN": "over 2.5", "HISS": "over 2.5"}, "Marcus's_barrier_eV": {"HSE06": "over 2.5", "DD-r²SCAN": "over 2.5", "HISS": "over 2.5", "r²SCAN": 1.88}, "emitted_light_eV": {"HSE06": 3.44, "DD-r²SCAN": 3.88, "HISS": 4.01, "r²SCAN": 2.77}, "its_width_at_0_K_eV": {"HSE06": 0.57, "DD-r²SCAN": 0.58, "HISS": 0.61, "r²SCAN": 0.55}, "absorbed_light_that_frees_the_carrier_eV": {"DD-r²SCAN": 6.41}, "doubts_on_the_cross_section": "In HSE06 the capture releases over three times its relaxation energy, where one vibration gives far too little, and other routes usually take over. An attractive centre often captures much faster through its hydrogen-like states.", "direct_multiphonon_cross_section_at_300_K_cm²": {"HSE06": "under 1e-24", "DD-r²SCAN": "under 1e-24", "HISS": "under 1e-24", "r²SCAN": "under 1e-24"}, "in_HSE06": {"coupling_eV_per_u½Å": 0.013, "coupling_taken_at": "Sn_Hf–O_i(-2)", "Sommerfeld_factor_at_300_K": 45.0}}, "agreement_between_methods": {"the_level_lies": {"in the gap's upper half": "HSE06, DD-r²SCAN, HISS and r²SCAN"}, "the_lower_barrier_on_the_curves_is": {"the electron's": "HSE06, DD-r²SCAN, HISS and r²SCAN"}, "the_electron's_capture_is": {"not inverted": "HSE06, HISS and r²SCAN", "inverted": "DD-r²SCAN"}, "the_hole's_capture_is": {"inverted": "HSE06, DD-r²SCAN, HISS and r²SCAN"}, "range_of_λ_among_the_hybrids_as_percent_of_its_mean": 13}, "atoms_in_HSE06": {"orbital_that_takes_the_carrier": "By Löwdin's projections at x = 0.5 and one k-point, which can make like atoms differ, it has 50% on Sn1 (mostly s), 8% on O3 (mostly p) and 5% on O2 (mostly p), and 3% on the half of the atoms that is furthest from the defect.", "bonds_and_near_distances_that_change_most_Å_from_-2_to_-3": ["O3–Sn1 2.058 → 2.273", "O7–Sn1 2.448 → 2.630", "Hf4–O3 2.353 → 2.181", "O4–Sn1 2.072 → 2.176", "O1–Hf3 3.005 → 2.909", "Sn1–O5 2.080 → 2.159"], "columns": "atom | place at x = 0, in Å from the defect's middle | move to x = 1, in Å | moments at x = 0 and 1, in μB | Bader charges likewise", "nearest_atoms": ["O1 | 0.92 -0.17 -0.45 | 0.07 0.02 0.04 | 0.00 0.03 | -1.34 -1.34", "Sn1 | -0.92 0.17 0.45 | 0.02 0.03 -0.04 | 0.00 0.44 | 2.57 2.05", "O2 | -0.34 2.05 -0.16 | 0.06 0.10 -0.02 | 0.00 0.07 | -1.33 -1.33", "O3 | -1.94 -1.03 -0.87 | -0.07 -0.15 -0.13 | 0.00 0.10 | -1.37 -1.39", "O4 | -0.53 1.02 2.30 | 0.03 0.06 0.07 | 0.00 0.06 | -1.34 -1.35", "O5 | 0.07 -1.40 1.40 | 0.03 -0.03 0.03 | 0.00 0.04 | -1.34 -1.35", "Hf1 | 1.46 -2.14 0.02 | -0.01 0.00 0.01 | 0.00 0.01 | 2.74 2.74", "Hf2 | 1.85 -0.06 -2.40 | 0.01 0.00 0.01 | 0.00 0.00 | 2.76 2.75", "O6 | 0.96 -1.89 -2.12 | -0.03 0.02 0.02 | 0.00 0.00 | -1.35 -1.35", "O7 | -2.51 -1.17 1.74 | -0.09 -0.09 0.05 | 0.00 0.03 | -1.38 -1.38", "O8 | 3.20 -1.13 -0.90 | 0.01 -0.01 -0.01 | 0.00 0.00 | -1.40 -1.41", "O9 | 2.69 1.49 -1.13 | 0.01 0.01 -0.01 | 0.00 0.00 | -1.40 -1.40", "O10 | -2.95 1.52 1.52 | -0.10 0.07 0.08 | 0.00 0.02 | -1.40 -1.39", "O11 | -2.58 1.51 -1.24 | -0.01 0.01 -0.02 | 0.00 0.03 | -1.39 -1.39", "Hf3 | 3.72 0.38 0.50 | -0.02 0.00 0.00 | 0.00 0.00 | 2.77 2.77", "Hf4 | -0.89 -2.69 -2.17 | -0.03 0.01 0.00 | 0.00 0.01 | 2.74 2.74"]}, "curves_in_HSE06": {"columns": "x | Q in u½Å | the cell's energy in eV above its own minimum, of Sn_Hf–O_i(-2) | of Sn_Hf–O_i(-3). Brackets mark a point that the curve leaves out, as one charge's electrons are changing their state there or before it, and a dash one that wasn't obtained.", "points": ["-1.39 | -2.91 | 2.632 | –", "-1.06 | -2.21 | 1.426 | –", "-0.72 | -1.51 | 0.623 | (2.108)", "-0.37 | -0.78 | 0.157 | (1.526)", "0.00 | 0.00 | 0.000 | 0.864", "0.25 | 0.52 | 0.064 | 0.494", "0.50 | 1.05 | 0.248 | 0.221", "0.75 | 1.57 | 0.540 | 0.055", "1.00 | 2.09 | 0.930 | 0.000", "1.40 | 2.93 | 1.738 | 0.138", "1.83 | 3.84 | 2.858 | 0.594", "2.29 | 4.78 | 4.262 | 1.395", "2.77 | 5.79 | 6.006 | 2.597"]}, "host_crystal": {"primitive_cell_Å": ["5.1136 0.0000 -0.0068", "0.0000 5.1816 0.0000", "-0.8647 0.0000 5.2237"], "supercell_matrix": [[-1, 2, -1], [1, 2, 1], [2, -1, -1]], "nearest_image_Å": 12.4, "means_over_directions_in_r²SCAN": {"optical_permittivity": 4.55, "static_permittivity": 17.6, "mean_longitudinal_optical_phonon_meV": 83}, "masses_of_one_band_and_valley_in_HSE06": {"electron": {"density_of_states": 1.6, "harmonic_mean": 1.3}, "hole": {"density_of_states": 3.1, "harmonic_mean": 2.7}}}, "notes_on_the_results": {"notes_with_values_in_HSE06_unless_they_name_another_method": ["This Sn_Hf–O_i(-2) lies 0.37 eV above the lowest that was found at that charge, and so is metastable. The level between the two charges' lowest states is at 5.02 eV from the valence band's edge.", "Sn_Hf–O_i(-3) is never the lowest charge (a negative U), by at least 0.36 eV: -2 and -4 are equal at 4.67 eV from the valence band's edge.", "In the search for starts this pair at -3 lay above its separated parts at every Fermi level, so there it isn't bound, and would last only while they can't move."]}, "run_times": ["HSE06 relaxation and search for lower electronic states in our DFT code, 4 runs (145 atoms): 32 to 37 s each on one H100.", "HSE06 in our DFT code: both charges' relaxations, the points of both curves, and the searches for lower electronic states (145 atoms): 210 s on one H100.", "HSE06 relaxation of the perfect supercell, and band edges in the primitive cell, in our DFT code (144 atoms): 19 s on one H200.", "HSE06 electron–phonon couplings with the band edges in our DFT code (145 atoms): 171 s on one H100.", "DD-r²SCAN in our DFT code: both charges' relaxations, the points of both curves, and the searches for lower electronic states (145 atoms): 293 s on one H100.", "DD-r²SCAN relaxation of the perfect supercell, and band edges in the primitive cell, in our DFT code (144 atoms): 17 s on one H200.", "HISS in our DFT code: both charges' relaxations, the points of both curves, and the searches for lower electronic states (145 atoms): 256 s on one H100.", "HISS relaxation of the perfect supercell, and band edges in the primitive cell, in our DFT code (144 atoms): 49 s on one H200.", "r²SCAN in our DFT code: both charges' relaxations, the points of both curves, and the searches for lower electronic states (145 atoms): 1,093 s on 32 vCPUs (AMD EPYC 9755).", "r²SCAN relaxation of the perfect supercell, and band edges in the primitive cell, in our DFT code (144 atoms): 20 s on 32 vCPUs (AMD EPYC)."]}